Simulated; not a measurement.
{"title": "A matched pair for the selective deposition of HfO₂: Hf(NMe₂)₄, with SiMe₃(NMe₂) as the inhibitor, on hydroxylated SiGe and on HfO₂", "precursor": "Hf(NMe₂)₄ [tetrakis(dimethylamido)hafnium]", "inhibitor": "SiMe₃(NMe₂) [(dimethylamino)trimethylsilane]", "co-reactant": "H₂O [water]", "series": ["Selective deposition: Hf(NMe₂)₄ [tetrakis(dimethylamido)hafnium], after SiMe₃(NMe₂) [(dimethylamino)trimethylsilane], on two surfaces. The first is each member in turn, and the second is amorphous HfO₂ with 6.7 OH per nm²"], "method": "Plane-wave PAW DFT, on periodic slabs. Learned potentials quenched any glass and proposed the poses and paths, and r²SCAN+rVV10 refined the lowest, so it gives the structures, bond lengths and charges. The other functionals' energies are single points on those structures, with hybrids only where the slab has a gap. A lower pose or path may exist, and only a few sorts of first reaction were searched. On a layer those were up to three sorts at what is left of the surface, and one attack on the inhibitor.", "known_errors": "Such calculations failed our test of whether they predict a measured selectivity. A kinetic rule, which we fixed beforehand, turned their energies into a call of growth on one surface, on the other, or with no selectivity. It was right for 22 of 50 published cases (44%), where always saying “no selectivity” is right for 25. Of the 25 selective cases it got 6 and had 3 backwards, and it called 9 of the other 25 selective. Where all the functionals agreed it was right for 19 of 38. On 24 further cases it got 11, as does that same guess. This tests the slabs, the energies and that rule together, and says nothing of any one energy's accuracy. The simpler comparisons of rates that are given here weren't tested themselves, and neither they nor the methods' agreement should be read as a forecast of whether or where a film grows. Each surface is one small, ideal patch, which is taken to stay as it is. A rate is that of the most reactive site that was found, however scarce, so a face with few such sites can seem as reactive as one with many. Steps, grain boundaries, dirt, later reactions, the precursor's decomposition in the gas and the growth of nuclei are left out, so a ratio of first steps' rates isn't a film's selectivity. This method's transition states missed our check against measurements: r²SCAN+rVV10 put 18 of 19, mostly of small molecules on silicon and metals, lower against the gas than experiments do, and was off by 0.38 eV on average (76% of their mean size, or 3.7 decades in a rate at 250 °C), and rev-vdW-DF2 by 0.30 eV (59%). A second check judged r²SCAN+rVV10's mean errors by pass marks that we fixed beforehand. Its measurements are mostly of small molecules, and its desorptions mostly of weakly bound ones, near 200 K. The 55 free-energy barriers to desorption from metals were 22% off, mostly too high, which passes, but is no better than guessing one value for all (rev-vdW-DF2 was 30% off, mostly too low, and misses). Without Au and Ag r²SCAN+rVV10's error is 32%, which would miss. The 31 on bare oxides and graphite were 18% off, which passes (rev-vdW-DF2 was 29% off, and misses). The 20 prefactors of desorption were 1.5 decades off, mostly too high, which only just passes, but is no better than guessing one value for all. The 16 free-energy barriers to a first reaction on metals were 26% off, mostly too low, which misses (rev-vdW-DF2 was 26% off, mostly too low, and misses). The 14 free-energy barriers to a layer's decomposition on metals were 51% off, mostly too high, which misses, and is no better than guessing one value for all (rev-vdW-DF2 was 50% off, and misses). The worst was four times too high, in a perfect layer that left its fragments no free site, and 3 more layers gave no value. The 10 chances that a precursor reacts at a collision were 4.2 decades off, too high in 8, which misses, and is no better than guessing one value for all (rev-vdW-DF2 was 4.0 decades off, too high in 8, and misses). About half of those references are our estimates from the dose that saturates a face, whereas the calculation is for its best site. The 12 chances that H₂ or CH₄ reacts at a collision with a metal were 1.6 decades off, too high in 12, which passes (rev-vdW-DF2 was 1.0 decades off, too high in 10, and passes). The 43 full layers' densities were 27% off, which misses. On metals the outcome was right for 42 of 43 molecules that react on heating, and 18 of 27 that leave whole, which misses. Another 5 of its slowest cases hadn't ended. No rate was checked for a precursor of Mo, Ru or Hf, on a native oxide, or for any precursor on a layer.", "definitions": "Energies are electronic ones, in eV, with no zero-point term. A binding energy, a top and a reaction energy count from the surface and the molecule apart, and are negative where they lie lower. A reaction's top is its highest saddle, or what stands in for one, and its products may lie higher still. Its barrier is that top above the whole molecule's bound state, as it's given. No barrier was searched between that state and the gas or a path's start, so the desorption barrier is taken as the binding's size. A reaction's values are those of the site where its path was followed, and its product may lie lower at another. A table of the fastest reaction's rates takes each method's own fastest at each temperature. But on a layer each reaction's way in from the gas was followed too, and gives the top where it's the harder step. A layer's loss counts from the intact layer, with any co-reactant apart. It's that of one of the better-held molecules, so a weaker one may go sooner, and the last ones later. A method that has no value for it is given r²SCAN+rVV10's in the fates. Those and the uptakes are a freshly dosed layer's, before any co-reactant. A star marks what is bound to the surface, and ·H a molecule or ligand that has taken up a hydrogen.", "rates": {"about": "Rates are by transition-state theory, from each named method's energies on r²SCAN+rVV10's structures, with a value for each temperature. The spread is the range of the methods' logarithms. rev-vdW-DF2 and optB88-vdW are close kin, so their agreement shows little. Gases are ideal, with their translation, rigid rotation, symmetry number and spin. Calculated vibrations are r²SCAN+rVV10's harmonic ones, of the whole molecule and of the surface's light atoms that it engages. A small imaginary one counts as real, and any under 50 cm⁻¹ is raised to that. Estimated vibrations come from a rule of ours, which turns a gas's rigid motions into soft vibrations and is fitted to calculated ones, so their prefactors are only typical ones. On 919 calculated states, most of them outside that fit, it misses the free energy's thermal part by 12% on average (about 13-fold in a rate at 280 °C), and by far more with bulky ligands, so it's shifted to match a like calculated state where there is one. For a bulky precursor that is bonded or reacting on an insulator's layer, that shift instead comes from fits of ours to how tightly its structure is held, made on about 4,000 calculated states. With each face left out in turn, they miss those states' thermal part by 5% on average (about threefold in a rate at 250 °C). They're less sure in the most crowded states, and at a top that is no saddle. Every site is taken to cover 0.2 nm², to match the calculated one, to ignore its neighbours and to trap each molecule that strikes it while it's empty. Desorption follows from that by detailed balance. “At once” marks a constant over kT/h, about 10¹³ s⁻¹, where this theory fails and no spread is given. A reaction's rate is how fast an unreacted site is converted for good, if that were its only reaction. A product can fall back until its by-product leaves, or until a further step uses it up, which is assumed to take a second. Only the time that a site spends unreacted is counted, so a rate can exceed that step's. A reaction with no barrier, whose product lies below the bound molecule, is taken straight from the gas, with no wait as that molecule, so its rate is an upper limit. A layer's group that leaves as a molecule counts as lost only once it's in the gas. The rate includes the wait for a molecule, so it can't exceed the collisions, and methods that all reach that limit may still differ on the barrier. Tunnelling, other conformers and a weakly bound molecule's free gliding are left out, so the spread isn't the whole error. These are single steps on an ideal face, and not rates of growth.", "celsius": [150, 250, 350], "pressures_Pa": {"precursor": 10, "inhibitor": 100, "co-reactant": 100}}, "surfaces": {"hydroxylated SiGe": {"is": "Si₀.₅Ge₀.₅(100), with OH on each dimer's Si and H on its Ge, on alternate sides of the row", "note": "The alloy is one random arrangement, with each layer half Ge and every dimer Si–Ge, whereas Ge gathers at a real face.", "slab's_band_edges_from_the_vacuum_eV": {"r²SCAN+rVV10": {"highest_filled": -4.72, "lowest_empty": -3.24}, "HSE06-D3(BJ)": {"highest_filled": -4.98, "lowest_empty": -3.09}}}, "HfO₂": {"is": "amorphous HfO₂ with 6.7 OH per nm²", "note": "This is one patch of 1.2 nm² of one glass, whose sites differ from each other and from other patches'.", "slab's_band_edges_from_the_vacuum_eV": {"r²SCAN+rVV10": {"highest_filled": -5.69, "lowest_empty": -1.4}, "HSE06-D3(BJ)": {"highest_filled": -6.39, "lowest_empty": -1.07}}}}, "precursor_on_the_clean_surfaces": {"hydroxylated SiGe": {"whole_molecule": {"held_by": "1 bond between its N and the face's Si, 1 bond between its Hf and the face's O and 1 hydrogen bond between its N and the face's H", "shortest_distances_Å": {"its N to the face's Si": 1.91, "its Hf to the face's O": 2.21, "its N to the face's H": 2.01}, "its_most_stretched_bond": "Hf–N, by 12%", "binding_energy_eV": {"r²SCAN+rVV10": -1.14, "rev-vdW-DF2": -0.9, "optB88-vdW": -1.18, "HSE06-D3(BJ)": -1.15, "ωB97M-V": -1.21, "spread": "0.31 eV (27%)"}, "vibrations": "calculated", "desorption": {"log10_rate_constant_per_second": {"r²SCAN+rVV10": [11.7, "at once", "at once"], "rev-vdW-DF2": ["at once", "at once", "at once"], "optB88-vdW": [11.1, "at once", "at once"], "HSE06-D3(BJ)": [11.5, "at once", "at once"], "ωB97M-V": [10.7, "at once", "at once"]}}}, "fastest_reaction_by_r²SCAN+rVV10_at_250_C": {"equation": "O–H* + Hf(NMe₂)₄ → O–Hf(NMe₂)₃* + HNMe₂", "doubts": ["Some of these results are doubtful; see the notes after them."], "sort": "exchange of its NMe₂ with the face's O–H", "desorption_barrier_of_the_by_product_eV": {"r²SCAN+rVV10": 0.83, "rev-vdW-DF2": 0.69, "optB88-vdW": 0.81, "HSE06-D3(BJ)": 0.71, "ωB97M-V": 0.89, "spread": "0.20 eV (24%)"}, "vibrations": "calculated", "notes_on_the_results": {"doubts": ["No barrier was found on the path to its product, so its rate is an upper limit."]}}, "other_reactions": [{"equation": "Ge–H* + Hf(NMe₂)₄ → Ge–Hf(NMe₂)₃* + HNMe₂", "r²SCAN+rVV10": {"the_same_with_the_product_settled_to_a_lower_form_which_the_rates_do_not_use_eV": -0.64}}]}, "HfO₂": {"cell": "1.19 nm², 105 atoms before the gas, 1×1 k-points and 540 eV", "doubts": ["Some of these results are doubtful; see the notes after them."], "whole_molecule": {"held_by": "1 bond between its Hf and the face's O, 1 bond between its N and the face's Hf and 1 hydrogen bond between its N and the face's H", "shortest_distances_Å": {"its Hf to the face's O": 2.13, "its N to the face's Hf": 2.33, "its N to the face's H": 1.88}, "its_most_stretched_bond": "Hf–N, by 11%", "bader_charge_of_the_bound_molecule_e": 0.07, "binding_energy_eV": {"r²SCAN+rVV10": -2.19, "rev-vdW-DF2": -1.83, "optB88-vdW": -2.14, "HSE06-D3(BJ)": -2.18, "ωB97M-V": -2.24, "spread": "0.41 eV (19%)"}, "vibrations": "calculated", "desorption": {"log10_rate_constant_per_second": {"r²SCAN+rVV10": [-2.5, 2.2, 5.5], "rev-vdW-DF2": [1.7, 5.7, 8.3], "optB88-vdW": [-1.9, 2.7, 5.9], "HSE06-D3(BJ)": [-2.4, 2.3, 5.5], "ωB97M-V": [-3.2, 1.7, 5.0], "spread": [4.9, 4.0, 3.3]}}}, "fastest_reaction_by_r²SCAN+rVV10_at_250_C": {"equation": "O–H* + Hf(NMe₂)₄ → O–Hf(NMe₂)₃* + HNMe₂", "doubts": ["Some of these results are doubtful; see the notes after them."], "sort": "exchange of its NMe₂ with the face's O–H", "lengths_at_its_top_Å": {"O–H, parting": 1.1, "H–N, forming": 1.5, "Hf–O, forming": 2.56}, "desorption_barrier_of_the_by_product_eV": {"r²SCAN+rVV10": 1.08, "rev-vdW-DF2": 0.94, "optB88-vdW": 1.08, "HSE06-D3(BJ)": 0.92, "ωB97M-V": 1.17, "spread": "0.25 eV (23%)"}, "vibrations": "calculated and estimated", "notes_on_the_results": {"doubts": ["Another proposed path, which might be lower, came to nothing in DFT."]}}, "other_reactions": [{"equation": "Hf(NMe₂)₄ → HfC₈H₂₄N₄(H)*, with what it took from the face in brackets", "no_result": "DFT followed it, but its top, its product or its rate was unsound, so its values are left out. As calculated it wasn't clearly faster than those that are given, though it might be."}, {"equation": "Hf(NMe₂)₄ → Hf(NMe₂)₃* + NMe₂*", "no_result": "DFT followed it, but its top, its product or its rate was unsound, so its values are left out. As calculated it wasn't clearly faster than those that are given, though it might be."}], "notes_on_the_results": {"doubts": ["The face has rearranged under the bound molecule, in that 1 of its Hf–O bonds parted. The binding includes that, and no barrier to it was searched for."]}}}, "inhibitor_on_the_clean_surfaces": {"hydroxylated SiGe": {"whole_molecule": {"held_by": "1 hydrogen bond between its N and the face's H", "shortest_distances_Å": {"its N to the face's H": 1.64}, "binding_energy_eV": {"r²SCAN+rVV10": -0.86, "rev-vdW-DF2": -0.83, "optB88-vdW": -0.99, "HSE06-D3(BJ)": -0.9, "ωB97M-V": -0.83, "spread": "0.16 eV (19%)"}, "vibrations": "calculated", "desorption": {"log10_prefactor_per_second_at_250_C": 18.0, "log10_rate_constant_per_second": {"r²SCAN+rVV10": [8.9, 10.6, 11.8], "rev-vdW-DF2": [9.2, 10.9, 12.0], "optB88-vdW": [7.3, 9.4, 10.8], "HSE06-D3(BJ)": [8.4, 10.2, 11.5], "ωB97M-V": [9.3, 11.0, 12.1], "spread": [2.0, 1.6, 1.3]}}}, "fastest_reaction_by_r²SCAN+rVV10_at_250_C": {"equation": "O–H* + SiMe₃(NMe₂) → O–SiMe₃* + HNMe₂", "sort": "exchange of its NMe₂ with the face's O–H", "lengths_at_its_top_Å": {"O–H, parting": 1.69, "H–N, forming": 1.04, "Si–O, forming": 2.31}, "reaction_energy_with_the_by_product_in_the_gas_eV": {"r²SCAN+rVV10": -1.01, "rev-vdW-DF2": -0.94, "optB88-vdW": -1.05, "HSE06-D3(BJ)": -1.1, "ωB97M-V": -1.04, "spread": "0.16 eV (16%)"}, "desorption_barrier_of_the_by_product_eV": {"r²SCAN+rVV10": 0.32, "rev-vdW-DF2": 0.3, "optB88-vdW": 0.4, "HSE06-D3(BJ)": 0.35, "ωB97M-V": 0.34, "spread": "0.10 eV (31%)"}, "vibrations": "calculated", "log10_prefactor_per_second_at_250_C": 11.7}, "other_reactions": [{"equation": "Ge–H* + SiMe₃(NMe₂) → Ge–SiMe₃* + HNMe₂", "r²SCAN+rVV10": {"reaction_energy_with_the_by_product_in_the_gas_eV": -0.05}}]}, "HfO₂": {"cell": "1.19 nm², 105 atoms before the gas, 1×1 k-points and 540 eV", "whole_molecule": {"held_by": "1 bond between its N and the face's Hf", "shortest_distances_Å": {"its N to the face's Hf": 2.73}, "its_most_stretched_bond": "Si–N, by 4%", "bader_charge_of_the_bound_molecule_e": 0.02, "binding_energy_eV": {"r²SCAN+rVV10": -1.17, "rev-vdW-DF2": -0.89, "optB88-vdW": -1.18, "HSE06-D3(BJ)": -1.27, "ωB97M-V": -1.31, "spread": "0.42 eV (36%)"}, "vibrations": "calculated", "desorption": {"log10_prefactor_per_second_at_250_C": 19.3, "log10_rate_constant_per_second": {"r²SCAN+rVV10": [6.9, 9.3, 10.9], "rev-vdW-DF2": [10.4, 12.1, "at once"], "optB88-vdW": [6.9, 9.3, 10.9], "HSE06-D3(BJ)": [5.8, 8.4, 10.1], "ωB97M-V": [5.3, 8.0, 9.8], "spread": [5.1, 4.1, null]}}}, "fastest_reaction_by_r²SCAN+rVV10_at_250_C": {"equation": "O–H* + SiMe₃(NMe₂) → O–SiMe₃* + HNMe₂", "sort": "exchange of its NMe₂ with the face's O–H", "lengths_at_its_top_Å": {"O–H, parting": 1.67, "H–N, forming": 1.04, "Si–O, forming": 1.85}, "reaction_energy_with_the_by_product_in_the_gas_eV": {"r²SCAN+rVV10": -0.96, "rev-vdW-DF2": -0.85, "optB88-vdW": -0.94, "HSE06-D3(BJ)": -1.02, "ωB97M-V": -0.95, "spread": "0.17 eV (18%)"}, "desorption_barrier_of_the_by_product_eV": {"r²SCAN+rVV10": 0.95, "rev-vdW-DF2": 0.84, "optB88-vdW": 1.01, "HSE06-D3(BJ)": 0.97, "ωB97M-V": 0.93, "spread": "0.17 eV (18%)"}, "vibrations": "calculated", "log10_prefactor_per_second_at_250_C": 11.8}, "other_reactions": [{"equation": "SiMe₃(NMe₂) → SiMe₃* + NMe₂*, with further changes of bonds", "doubts": ["Some of these results are doubtful; see the notes after them."], "r²SCAN+rVV10": {"reaction_energy_eV": -1.41}, "notes_on_the_results": {"doubts": ["Bonds other than its own changed too, and the energies include that.", "Its reaction energy is that of a lower form of the product, to which no way was calculated."]}}]}}, "inhibitor_layers": {"hydroxylated SiGe": {"form": "a layer of SiC₃H₉ from SiMe₃(NMe₂), held by Si–O bonds, in place of some of the face's H (SiMe₃(NMe₂) + H* → SiC₃H₉* + C₂H₇N)", "molecules_in_the_cell": 4, "molecules_per_nm2": 3.3, "height_Å": 3.6, "bonds_to_the_face": {"Si–O": {"for_each_molecule": 1.0, "mean_Å": 1.66}}, "share_of_the_face_hidden_from_above": 0.88, "widest_opening_from_above_Å": 1.4, "widest_opening_with_one_missing_Å": 4.2, "energy_of_adding_the_first_eV": {"r²SCAN+rVV10": -1.09, "rev-vdW-DF2": -0.98, "optB88-vdW": -1.1, "HSE06-D3(BJ)": -1.16, "ωB97M-V": -1.12, "spread": "0.18 eV (17%)"}}, "HfO₂": {"height_Å": 3.5, "bonds_to_the_face": {"Si–O": {"for_each_molecule": 1.0, "mean_Å": 1.66}}, "share_of_the_face_hidden_from_above": 0.76, "widest_opening_from_above_Å": 3.5, "widest_opening_with_one_missing_Å": 5.1, "face's_protons_left_in_the_cell": {"O–H": 5}, "energy_of_adding_the_first_eV": {"r²SCAN+rVV10": -1.02, "rev-vdW-DF2": -0.89, "optB88-vdW": -1.01, "HSE06-D3(BJ)": -1.08, "ωB97M-V": -1.03, "spread": "0.19 eV (19%)"}, "loss_by_heat": {"equation": "C₃H₉OSi* + H* → C₃H₁₀OSi", "note": "In r²SCAN+rVV10 its top is crossed far faster than this, and the rate is set by the escape of what leaves.", "reaction_energy_with_the_by_product_adsorbed_eV": {"r²SCAN+rVV10": 0.79, "rev-vdW-DF2": 0.72, "optB88-vdW": 0.72, "HSE06-D3(BJ)": 0.78, "ωB97M-V": 0.82, "spread": "0.10 eV (13%)"}, "reaction_energy_with_the_by_product_in_the_gas_eV": {"r²SCAN+rVV10": 2.28, "rev-vdW-DF2": 2.02, "optB88-vdW": 2.25, "HSE06-D3(BJ)": 2.31, "ωB97M-V": 2.36, "spread": "0.34 eV (15%)"}, "vibrations": "calculated", "log10_rate_per_molecule_per_second": {"r²SCAN+rVV10": [-7.8, -2.8, 0.5], "rev-vdW-DF2": [-4.7, -0.3, 2.6], "optB88-vdW": [-7.4, 0.8], "HSE06-D3(BJ)": [-8.2, -3.1, 0.3], "ωB97M-V": [-8.7, -3.6, -0.1]}}, "loss_by_H₂O": {"equation": "C₃H₉OSi* + H₂O → C₃H₁₀OSi + OH*", "reaction_energy_with_the_by_product_in_the_gas_eV": {"r²SCAN+rVV10": 0.47, "rev-vdW-DF2": 0.45, "optB88-vdW": 0.6, "HSE06-D3(BJ)": 0.62, "ωB97M-V": 0.55, "spread": "0.17 eV (36%)"}, "vibrations": "calculated", "log10_rate_per_molecule_per_second": {"r²SCAN+rVV10": [0.6, 1.0, 1.1], "rev-vdW-DF2": [0.1, 0.3, 0.5], "optB88-vdW": [0.1, 0.5, 0.7], "HSE06-D3(BJ)": [-0.7, -0.3, 0.0], "ωB97M-V": [-0.4, 0.3, 0.5], "spread": [1.3, 1.3, 1.1]}}}}, "precursor_on_a_full_layer": {"hydroxylated SiGe": {"not_searched": ["The layer leaves no site for exchange of its NMe₂ with the face's O–H.", "The clean face's reaction Ge–H* + Hf(NMe₂)₄ → Ge–Hf(NMe₂)₃* + HNMe₂ wasn't searched here."], "whole_molecule": {"held_by": "no bond or hydrogen bond, going by distances", "shortest_distances_Å": {"its H to an inhibitor's H": 2.17}, "height_of_its_Hf_above_the_undisturbed_layer's_highest_heavy_atom_Å": 3.4, "binding_energy_eV": {"r²SCAN+rVV10": -0.62, "rev-vdW-DF2": -0.51, "optB88-vdW": -0.82, "HSE06-D3(BJ)": -0.62, "ωB97M-V": -0.71, "spread": "0.31 eV (50%)"}, "vibrations": "estimated", "desorption": {"log10_rate_constant_per_second": {"r²SCAN+rVV10": ["at once", "at once", "at once"], "rev-vdW-DF2": ["at once", "at once", "at once"], "optB88-vdW": [10.6, 12.3, "at once"], "HSE06-D3(BJ)": ["at once", "at once", "at once"], "ωB97M-V": [12.0, "at once", "at once"]}}}}, "HfO₂": {"note": "These take the layer as given, though r²SCAN+rVV10 doesn't show it to stay at 350 °C.", "cell": "1.19 nm², with 141 atoms in the slab and its layer, 1×1 k-points and a cutoff of 540 eV", "not_searched": ["The clean face's reaction Hf(NMe₂)₄ → Hf(NMe₂)₃* + NMe₂* wasn't searched here."], "whole_molecule": {"held_by": "no bond or hydrogen bond, going by distances", "shortest_distances_Å": {"its N to an inhibitor's H": 2.48}, "height_of_its_Hf_above_the_undisturbed_layer's_highest_heavy_atom_Å": 0.6, "bader_charge_of_the_bound_molecule_e": 0.01, "binding_energy_eV": {"r²SCAN+rVV10": -0.94, "rev-vdW-DF2": -0.76, "optB88-vdW": -1.22, "HSE06-D3(BJ)": -1.06, "ωB97M-V": -1.1, "spread": "0.46 eV (49%)"}, "vibrations": "estimated", "desorption": {"log10_prefactor_per_second_at_250_C": 19.1, "log10_rate_constant_per_second": {"r²SCAN+rVV10": [9.2, 11.1, 12.4], "rev-vdW-DF2": [11.4, 12.9, "at once"], "optB88-vdW": [5.9, 8.5, 10.1], "HSE06-D3(BJ)": [7.8, 10.0, 11.4], "ωB97M-V": [7.3, 9.6, 11.1], "spread": [5.5, 4.4, null]}}}, "fastest_reaction_by_r²SCAN+rVV10_at_250_C": {"equation": "Hf(NMe₂)₄ → HfC₈H₂₄N₄(H)*, with what it took from the face in brackets", "doubts": ["Some of these results are doubtful; see the notes after them."], "sort": "a reaction in which the face's O–H bond parts", "lengths_at_its_top_Å": {"O–H, parting": 1.2, "N–H, forming": 1.34}, "reaction_energy_eV": {"r²SCAN+rVV10": -0.79, "rev-vdW-DF2": -0.58, "optB88-vdW": -1.09, "HSE06-D3(BJ)": -0.82, "ωB97M-V": -0.91, "spread": "0.51 eV (65%)"}, "vibrations": "calculated and estimated", "log10_prefactor_per_second_at_250_C": 10.8, "notes_on_the_results": {"doubts": ["By r²SCAN+rVV10 at 250 °C its product mostly falls back, so its rate rests on the assumed further step, and would be higher if that is quicker.", "Its product has a HfC₈H₂₅N₄ with no bond to the face or the layer. Whether that would stay wasn't calculated."]}}, "other_reactions": [{"equation": "O–H* + Hf(NMe₂)₄ → O–Hf(NMe₂)₃* + HNMe₂", "doubts": ["Some of these results are doubtful; see the notes after them."], "notes_on_the_results": {"doubts": ["The search drew one of the face's own O atoms 2.1 Å up in the products, and the energies include that. No barrier to that was calculated.", "Other bonds changed too, or an inhibitor was pushed up, and the energies include that."]}}, {"equation": "O–[C₃H₉Si]* + Hf(NMe₂)₄ → O–Hf(NMe₂)₃* + [C₃H₉Si]NMe₂, where the inhibitor's group is in square brackets", "doubts": ["Some of these results are doubtful; see the notes after them."], "notes_on_the_results": {"doubts": ["Its saddle wasn't followed down to the reactants and the products.", "Other bonds changed too, or an inhibitor was pushed up, and the energies include that."]}}]}}, "precursor_on_a_layer_with_one_molecule_missing": {"hydroxylated SiGe": {"not_searched": ["The clean face's reaction Ge–H* + Hf(NMe₂)₄ → Ge–Hf(NMe₂)₃* + HNMe₂ wasn't searched here."], "whole_molecule": {"held_by": "hydrogen bonding of its N to the face's H", "shortest_distances_Å": {"its N to the face's H": 1.84}, "height_of_its_Hf_above_the_undisturbed_layer's_highest_heavy_atom_Å": 1.1, "binding_energy_eV": {"r²SCAN+rVV10": -0.79, "rev-vdW-DF2": -0.64, "optB88-vdW": -1.06, "HSE06-D3(BJ)": -0.85, "ωB97M-V": -0.96, "spread": "0.42 eV (53%)"}, "vibrations": "estimated", "desorption": {"log10_prefactor_per_second_at_250_C": 19.1, "log10_rate_constant_per_second": {"r²SCAN+rVV10": [11.0, 12.6, "at once"], "rev-vdW-DF2": [12.8, "at once", "at once"], "optB88-vdW": [7.8, 10.0, 11.4], "HSE06-D3(BJ)": [10.3, 12.0, 13.1], "ωB97M-V": [9.0, 10.9, 12.2], "spread": [5.0, null, null]}}}}, "HfO₂": {"note": "These take the layer as given, though r²SCAN+rVV10 doesn't show it to stay at 350 °C.", "cell": "1.19 nm², with 129 atoms in the slab and its layer, 1×1 k-points and a cutoff of 540 eV", "not_searched": ["The clean face's reaction Hf(NMe₂)₄ → Hf(NMe₂)₃* + NMe₂* wasn't searched here."], "whole_molecule": {"held_by": "no bond or hydrogen bond, going by distances", "shortest_distances_Å": {"its H to the face's Hf": 2.69}, "height_of_its_Hf_above_the_undisturbed_layer's_highest_heavy_atom_Å": 0.2, "bader_charge_of_the_bound_molecule_e": 0.01, "binding_energy_eV": {"r²SCAN+rVV10": -1.04, "rev-vdW-DF2": -0.9, "optB88-vdW": -1.33, "HSE06-D3(BJ)": -1.25, "ωB97M-V": -1.15, "spread": "0.43 eV (41%)"}, "vibrations": "estimated", "desorption": {"log10_prefactor_per_second_at_250_C": 19.1, "log10_rate_constant_per_second": {"r²SCAN+rVV10": [8.1, 10.2, 11.6], "rev-vdW-DF2": [9.7, 11.5, 12.7], "optB88-vdW": [4.6, 7.4, 9.3], "HSE06-D3(BJ)": [5.6, 8.2, 9.9], "ωB97M-V": [6.8, 9.1, 10.7], "spread": [5.1, 4.1, 3.4]}}}, "other_reactions": [{"doubts": ["Its top is a structure with a sum of its reacting bonds' lengths held where, in DFT's own scan along that, the force on its spring changed sign.", "Some of these results are doubtful; see the notes after them."], "notes_on_the_results": {"doubts": ["Its top is a constrained structure, and no saddle.", "Other bonds changed too, or an inhibitor was pushed up, and the energies include that."]}}]}}, "comparison": {"about": "These are calculated steps on ideal slabs, and no forecast of whether or where a film grows, even where the methods agree. A rule that we built on such steps called 22 of 50 published cases of selective deposition rightly (44%), where always saying “no selectivity” gets 25. What follows comes from the same states as the rates above. The precursor's uptake is how often an empty site gains it for at least a second. Where the bound molecule stays that long, every collision is assumed to count, less any that a calculated saddle before that state turns back. Otherwise it's the collisions times the chance of its likeliest reaction that leaves its central atom there. It has a range where a product can fall back or carry that atom off, or where the whole molecule, if it ignored its neighbours, would fill most sites but leaves within a second, as the further step that uses that state up takes a second or no time. Where r²SCAN+rVV10 has a by-product leave within that second, its calculated exit is the further step, and gives no range. By our own criterion the inhibitor stays where a lone molecule takes the layer's form within 100 s at 100 Pa, and then can't return to the gas within a second. A form that loses an H to a metal, or an acidic one to a bare metallic nitride's N or a metal's adsorbed O (whose hop to the metal is assumed), stays instead unless it's over 0.2 eV uphill in free energy, with that H adsorbed or gone as H₂ at 0.1 Pa, and always where we lack the H's energy. The layer is then taken to be complete, unless heat removes one of its molecules, or takes one over the top of a scission on a metal (other than a β hydrogen's), within a second, which may only thin it, and the precursor then has no rate. Nor has it where a form that wouldn't last crosses such a top, or loses one of two fragments other than H, sooner than it returns to the gas. Otherwise, where no form stays the surface is taken to be clean, though a few molecules may still break there, and where only another form does, whose layer wasn't calculated, the precursor has no rate. A layer is full by our own cut-off on what a further molecule gains, and a missing molecule's site is as it was before the inhibitor came. Further bonds, cross-links and reactions of a molecule's leftover ligands are left out, and only a few sorts of loss were searched. A form that has given off a by-product is assumed not to return, though on a hydroxylated oxide it might, by taking a neighbouring OH's proton.", "the_inhibitor's_fate": {"hydroxylated SiGe": {"note": "These leave out its decomposition, which has no calculated rate.", "r²SCAN+rVV10": ["stays", "stays", "stays"], "rev-vdW-DF2": ["stays", "stays", "stays"], "optB88-vdW": ["stays", "stays", "stays"], "HSE06-D3(BJ)": ["stays", "stays", "stays"], "ωB97M-V": ["stays", "stays", "stays"]}, "HfO₂": {"r²SCAN+rVV10": ["stays", "stays", "thins or decomposes"], "rev-vdW-DF2": ["stays", "stays", "thins or decomposes"], "optB88-vdW": ["stays", "stays", "thins or decomposes"], "HSE06-D3(BJ)": ["stays", "stays", "thins or decomposes"], "ωB97M-V": ["stays", "stays", "stays"]}}, "log10_of_the_precursor's_uptake_on_hydroxylated SiGe_over_that_on_HfO₂": {"without the inhibitor": {"r²SCAN+rVV10": [0.0, 0.0, 0.0], "rev-vdW-DF2": [0.0, 0.0, 0.2], "optB88-vdW": [0.0, 0.0, 0.0], "HSE06-D3(BJ)": [0.0, 0.0, 0.0], "ωB97M-V": [0.0, 0.0, 0.0], "spread": [0.0, 0.0, 0.2]}}, "at_250_C": {"the inhibitor": "By r²SCAN+rVV10, on hydroxylated SiGe the inhibitor stays, and on HfO₂ it stays. On hydroxylated SiGe no rate is given for the layer's loss by heat or H₂O. On HfO₂ heat removes a better-held molecule of the layer in about 10^3 s (C₃H₉OSi* + H* → C₃H₁₀OSi, +2.3 eV). What that leaves can differ from the calculated gap. On HfO₂ H₂O removes a better-held molecule of the layer in about 10^-1 s (C₃H₉OSi* + H₂O → C₃H₁₀OSi + OH*, +0.5 eV). What that leaves can differ from the calculated gap. On HfO₂ one more molecule would still lower the free energy, by about 0.8 eV, so a real layer is probably denser, and may block better. The film's own surface is like HfO₂, so in this model further doses of the inhibitor would fare on the film as they do there.", "without the inhibitor": "By r²SCAN+rVV10, on hydroxylated SiGe the precursor is taken up by reacting (O–H* + Hf(NMe₂)₄ → O–Hf(NMe₂)₃* + HNMe₂), at about 10^4 s⁻¹. On hydroxylated SiGe DFT didn't search for a barrier on the way to that path's start, so the rate may be too high. On HfO₂ the precursor is taken up by reacting (O–H* + Hf(NMe₂)₄ → O–Hf(NMe₂)₃* + HNMe₂), at about 10^4 s⁻¹. Its calculated uptake is within tenfold on the two by all 5 methods. It's over 1 s⁻¹ on both by all 5 methods."}}, "run_times": {"about": "Measured hours of all the calculations that this pair draws on, most of which other records share. A card is a GPU.", "programs": ["dft", "dft", "PET-MAD-S 1.6.0", "dft-python", "simple-dftd3 1.7"], "r²SCAN+rVV10": {"core_hours": 942.37}, "rev-vdW-DF2": {"core_hours": 59.42}, "optB88-vdW": {"core_hours": 60.92}, "HSE06-D3(BJ)": {"core_hours": 196.34, "card_hours": 0.41}, "ωB97M-V": {"core_hours": 892.81, "card_hours": 0.89}, "searches, and other runs": {"core_hours": 800.0, "card_hours": 0.58}}}